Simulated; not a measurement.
{"material": "amorphous SiO₂/largely crystalline HfO₂ with an oxide layer of 75% Nd and 25% Sr", "family": "dipole layers between amorphous silica and largely crystalline hafnia", "design": {"dopant": "Nd", "codopant": "Sr", "share": 25}, "added_cations_1e14_per_cm2": {"Nd": 5.44, "Sr": 1.81}, "method": "Learned potentials made this structure. NEP89 quenched the two films, and PET-MAD relaxed them, and then, with every mass set to 25 u, melted the middle of the stack at 5000 K, held it at 3200 K for 4.5 ps, cooled it to 1400 K in 9 ps and then to 100 K, and relaxed it. r²SCAN in our DFT code at 500 eV (PAW, Γ point, dipole correction) then relaxed it for up to 12 steps, towards 0.12 eV/Å. Atoms tagged 0 stayed where the potentials put them, and those tagged 2 moved as one body. The undoped stacks' and crystalline oxides' values were calculated beforehand in our DFT code, with the same PAW files. A threshold shift is the vacuum step of a blank, which is the same stack with a layer of HfO₂, less this stack's. The learned potential is poor for open 4f shells, so it melted La in place of Nd, and only the DFT relaxation tells the two apart. There Nd is trivalent, with its 4f electrons held in the core, so their levels are left out of the gap.", "check_against_measurements": "This method missed its check: for six elements, differences between mean shifts were 0.32 V off, where 0.25 was allowed and predicting no change gives 0.44. That supports a large change's direction, and not its size. The other quantities are unchecked. No measured shift was compared for Nd. Measured with Sr alone, in other stacks: the most negative of five caps of unknown dose (Kirsch et al., Applied Physics Letters, 2008), whose shifts were 0.25 to 0.6 V in size (Sivasubramani et al., VLSI Symposium 2007).", "limits": "There is no silicon channel, gate metal or fixed charge, and the layer was put at the interface by hand. The potentials have no explicit long-range electrostatics. PET-MAD's energies favour large dipoles more than r²SCAN's do, so it probably exaggerates differences between layers. The slab's free faces can set its gap. The melt's height is fixed by an assumed volume for each oxide, which the added thickness mostly repeats.", "note": "This is one small glass. Its step scatters from glass to glass by 0.6 to 1.2 V, depending on the layer, so only the mean of many is a prediction. A state's shares are as our DFT code divides it among the atoms, and another division would give other shares.", "caution": "Some of these results are doubtful; see the notes after them.", "zero_of_the_shifts": "The blank only adds HfO₂ to HfO₂, which should shift nothing, yet its vacuum step lies 0.26 ± 0.05 V from that of the stack with no layer, for an unknown cause. So the zero of these shifts is unsure by about that much, and those from the blank were mostly more negative than the measured ones.", "threshold_shift_of_all_cells_V": {"mean": -0.916, "standard_error": 0.079, "cells": 127, "mean_from_the_stack_with_no_layer": -0.652}, "r2SCAN": {"vacuum_step_hafnia_less_silica_eV": -0.801, "slab_gap_eV": 3.767, "highest_filled_state_shares": {"Si": 0.0, "O": 0.96, "Hf": 0.04, "Nd": 0.0, "Sr": 0.0}, "lowest_empty_state_shares": {"Si": 0.03, "O": 0.57, "Hf": 0.14, "Nd": 0.24, "Sr": 0.02}, "threshold_shift_V": -0.603, "largest_force_left_eV_per_angstrom": 0.461, "dopants": {"Nd": {"effective_coordination_number": 5.2, "oxygen_bond_angstrom": 2.378, "share_of_its_oxygens_on_Si": 0.32, "share_of_its_oxygens_on_Hf": 0.68}, "Sr": {"effective_coordination_number": 6.91, "oxygen_bond_angstrom": 2.581, "share_of_its_oxygens_on_Si": 0.56, "share_of_its_oxygens_on_Hf": 0.56}}, "Si_O_Si_bridges": 42, "oxygens_on_one_Si": 12, "O_O_bonds": 0}, "structure_from_the_learned_potentials": {"cell_angstrom": [10.5, 10.5, 29.0], "elements": "Si O Si O O Si Si O Si O O O O Si O Si O O O O Si O Si O O Si Si Si O O O O Si O O Si O O O Si O O O Si O Si O O O O O O O Si Si O O O O O O O Si Si Si O Si O O Si O O O Hf O O O Hf Hf O Hf O O O O O O O O O O Hf O O O Hf O O O Hf O O O O O Hf O O O Hf O Hf O Hf Hf O Hf O O O O O Hf Hf O Hf Hf O O O Hf O Hf Hf O O Hf O O O Hf O Hf Hf O Nd O Sr Sr Nd Nd O Nd O Nd Nd O O O O O O O", "tags": "0000110001101111111110100001111010101101010011010100110011100000000011001221112122121221222111111121221122212212212212111222111122122112212221111111111111111111111", "positions_angstrom": [[4.75, 7.036, 8.615], [2.42, 5.132, 5.869], [0.911, 1.338, 6.134], [9.968, 1.146, 5.365], [8.237, 0.881, 12.065], [7.382, 5.73, 9.284], [4.015, 5.354, 6.246], [6.361, 6.863, 8.825], [9.177, 10.267, 5.798], [10.16, 8.068, 9.702], [5.595, 0.861, 11.858], [8.077, 5.046, 7.967], [4.708, 4.067, 12.056], [4.22, 0.666, 10.937], [6.503, 4.717, 10.203], [9.323, 7.565, 10.98], [2.95, 4.372, 10.219], [9.942, 6.814, 12.275], [4.548, 0.692, 9.369], [2.104, 8.632, 9.655], [1.514, 4.601, 9.436], [4.184, 5.686, 7.855], [3.113, 8.208, 10.88], [8.884, 2.545, 8.079], [4.571, 6.675, 5.458], [6.017, 2.934, 6.221], [1.333, 4.062, 6.462], [6.993, 1.608, 11.373], [2.686, 7.537, 12.256], [8.823, 9.04, 11.507], [3.659, 9.731, 11.426], [9.097, 10.41, 7.438], [0.318, 1.276, 16.043], [2.568, 8.235, 5.478], [3.26, 1.89, 11.315], [8.727, 3.839, 7.106], [0.278, 0.453, 12.224], [6.977, 1.399, 9.77], [7.56, 3.459, 6.017], [10.198, 6.642, 13.893], [10.188, 4.301, 6.469], [7.132, 3.086, 11.985], [1.618, 2.688, 5.628], [0.97, 7.788, 8.83], [1.329, 6.2, 9.045], [9.497, 0.057, 11.373], [4.386, 8.223, 7.554], [1.659, 0.398, 15.707], [6.209, 0.022, 7.473], [9.672, 0.645, 9.855], [0.701, 8.116, 7.296], [10.209, 9.089, 5.277], [0.401, 3.992, 10.428], [3.27, 3.52, 11.535], [6.171, 10.5, 5.843], [0.667, 1.459, 7.733], [8.343, 6.462, 10.353], [0.499, 5.247, 14.149], [4.266, 7.368, 10.113], [5.818, 1.536, 5.382], [7.659, 10.104, 5.268], [1.819, 3.884, 7.984], [4.148, 8.184, 5.932], [5.887, 1.155, 8.583], [1.2, 8.951, 5.992], [4.926, 4.071, 5.829], [9.696, 1.158, 8.324], [5.078, 9.391, 5.342], [2.284, 3.757, 12.781], [6.265, 4.462, 11.786], [1.77, 10.483, 6.003], [5.759, 2.565, 7.792], [6.636, 7.726, 20.061], [4.284, 2.487, 23.308], [0.284, 9.491, 21.72], [1.429, 4.35, 20.084], [7.53, 9.223, 15.253], [6.064, 9.544, 19.401], [6.95, 7.737, 22.205], [0.539, 6.164, 17.971], [4.286, 5.986, 23.307], [3.141, 0.738, 23.73], [9.624, 3.729, 19.192], [5.583, 7.736, 23.678], [7.665, 3.878, 14.968], [0.286, 5.989, 21.72], [5.534, 9.49, 21.721], [6.972, 4.005, 20.041], [0.331, 4.237, 23.674], [8.06, 2.487, 21.916], [8.062, 5.988, 21.914], [6.965, 5.755, 14.89], [0.549, 2.202, 17.39], [0.573, 9.496, 18.632], [8.315, 5.933, 18.599], [2.472, 9.531, 19.507], [4.608, 4.569, 19.435], [1.648, 0.725, 20.193], [8.39, 4.238, 23.728], [9.982, 5.831, 19.631], [5.531, 2.489, 21.721], [3.142, 7.738, 23.729], [6.783, 0.87, 20.095], [4.239, 0.058, 19.42], [0.281, 2.486, 21.717], [9.536, 2.486, 23.304], [3.14, 4.238, 23.732], [8.0, 9.692, 18.497], [5.582, 4.236, 23.677], [9.538, 9.487, 23.308], [2.85, 2.487, 18.764], [9.535, 5.986, 23.305], [0.334, 0.739, 23.677], [6.224, 3.131, 16.161], [1.699, 4.238, 22.204], [2.812, 9.488, 21.918], [4.584, 2.623, 19.656], [5.534, 5.987, 21.72], [6.509, 5.121, 16.94], [2.152, 7.683, 20.109], [9.58, 1.182, 19.771], [8.392, 0.74, 23.732], [4.286, 9.488, 23.306], [6.949, 0.738, 22.206], [9.549, 7.688, 20.149], [7.645, 0.084, 16.658], [9.551, 9.586, 19.839], [7.928, 2.178, 17.349], [2.809, 2.488, 21.919], [2.813, 5.987, 21.918], [6.403, 5.817, 18.993], [5.582, 0.739, 23.679], [1.698, 0.737, 22.202], [4.419, 7.992, 16.508], [4.886, 7.043, 18.21], [8.061, 9.488, 21.924], [1.701, 7.738, 22.203], [5.69, 9.627, 17.382], [8.392, 7.735, 23.731], [0.333, 7.739, 23.676], [6.948, 4.238, 22.203], [9.648, 0.149, 16.278], [8.072, 2.421, 19.334], [0.827, 2.464, 19.412], [10.47, 2.352, 14.868], [0.729, 8.26, 16.713], [2.84, 6.757, 16.191], [1.893, 9.699, 13.506], [9.652, 4.208, 16.522], [0.025, 3.23, 12.703], [6.009, 9.603, 13.882], [5.385, 2.321, 17.904], [3.242, 5.531, 14.193], [8.805, 6.509, 14.785], [2.835, 5.808, 18.766], [3.805, 0.756, 16.827], [5.395, 7.11, 14.931], [2.904, 9.087, 17.565], [6.166, 1.124, 15.487], [4.099, 9.555, 15.064], [0.52, 7.923, 14.432], [4.718, 4.018, 15.163], [6.647, 5.571, 12.869]]}, "structure_after_r2SCAN": {"cell_angstrom": [10.5, 10.5, 29.0], "elements": "Si O Si O O Si Si O Si O O O O Si O Si O O O O Si O Si O O Si Si Si O O O O Si O O Si O O O Si O O O Si O Si O O O O O O O Si Si O O O O O O O Si Si Si O Si O O Si O O O Hf O O O Hf Hf O Hf O O O O O O O O O O Hf O O O Hf O O O Hf O O O O O Hf O O O Hf O Hf O Hf Hf O Hf O O O O O Hf Hf O Hf Hf O O O Hf O Hf Hf O O Hf O O O Hf O Hf Hf O Nd O Sr Sr Nd Nd O Nd O Nd Nd O O O O O O O", "tags": "0000110001101111111110100001111010101101010011010100110011100000000011001221112122121221222111111121221122212212212212111222111122122112212221111111111111111111111", "positions_angstrom": [[4.75, 7.036, 8.615], [2.42, 5.132, 5.869], [0.911, 1.338, 6.134], [9.968, 1.146, 5.365], [8.015, 0.659, 12.034], [7.336, 5.678, 9.256], [4.015, 5.354, 6.246], [6.361, 6.863, 8.825], [9.177, 10.267, 5.798], [10.065, 7.899, 9.542], [5.49, 1.039, 11.789], [8.077, 5.046, 7.967], [4.768, 3.751, 11.874], [4.128, 0.757, 10.887], [6.406, 4.604, 10.026], [9.276, 7.488, 10.865], [2.956, 4.368, 10.193], [10.055, 6.752, 12.099], [4.492, 0.786, 9.33], [1.997, 8.691, 9.722], [1.558, 4.664, 9.395], [4.184, 5.686, 7.855], [3.101, 8.268, 10.856], [8.884, 2.545, 8.079], [4.571, 6.675, 5.458], [6.017, 2.934, 6.221], [1.333, 4.062, 6.462], [6.972, 1.628, 11.327], [2.707, 7.58, 12.233], [8.772, 8.941, 11.387], [3.691, 9.767, 11.357], [9.097, 10.41, 7.438], [0.372, 1.679, 15.661], [2.568, 8.235, 5.478], [3.04, 1.864, 11.314], [8.727, 3.839, 7.106], [0.134, 0.381, 12.176], [6.981, 1.377, 9.74], [7.56, 3.459, 6.017], [10.159, 6.957, 13.743], [10.188, 4.301, 6.469], [7.271, 3.114, 11.859], [1.618, 2.688, 5.628], [0.97, 7.788, 8.83], [1.491, 6.26, 8.999], [9.378, -0.006, 11.347], [4.386, 8.223, 7.554], [1.799, 0.941, 15.375], [6.209, 0.022, 7.473], [9.578, 0.625, 9.838], [0.701, 8.116, 7.296], [10.209, 9.089, 5.277], [0.369, 4.158, 10.33], [3.223, 3.505, 11.514], [6.171, 10.5, 5.843], [0.667, 1.459, 7.733], [8.284, 6.329, 10.381], [0.582, 5.665, 14.163], [4.223, 7.398, 10.086], [5.818, 1.536, 5.382], [7.659, 10.104, 5.268], [1.819, 3.884, 7.984], [4.148, 8.184, 5.932], [5.887, 1.155, 8.583], [1.2, 8.951, 5.992], [4.926, 4.071, 5.829], [9.696, 1.158, 8.324], [5.078, 9.391, 5.342], [2.29, 3.981, 12.728], [6.226, 4.386, 11.622], [1.77, 10.483, 6.003], [5.759, 2.565, 7.792], [6.672, 8.067, 19.612], [4.319, 2.833, 22.843], [0.319, 9.837, 21.255], [1.505, 4.706, 19.618], [7.666, 9.476, 14.89], [6.106, 9.869, 18.944], [6.985, 8.083, 21.74], [0.578, 6.511, 17.564], [4.322, 6.332, 22.842], [3.176, 1.084, 23.265], [9.64, 4.087, 18.83], [5.618, 8.081, 23.212], [7.793, 4.145, 14.586], [0.321, 6.335, 21.254], [5.57, 9.836, 21.256], [6.972, 4.326, 19.584], [0.366, 4.583, 23.209], [8.095, 2.833, 21.451], [8.098, 6.333, 21.449], [6.815, 5.951, 14.55], [0.489, 2.617, 17.005], [0.605, 9.835, 18.198], [8.35, 6.273, 18.2], [2.496, 9.889, 19.071], [4.606, 4.894, 18.968], [1.677, 1.074, 19.737], [8.426, 4.583, 23.262], [10.011, 6.19, 19.224], [5.567, 2.834, 21.256], [3.177, 8.084, 23.264], [6.809, 1.208, 19.629], [4.271, 0.382, 18.931], [0.316, 2.832, 21.252], [9.571, 2.832, 22.839], [3.175, 4.584, 23.267], [8.04, 10.007, 18.055], [5.617, 4.582, 23.212], [9.574, 9.832, 22.843], [2.88, 2.762, 18.28], [9.57, 6.332, 22.84], [0.369, 1.084, 23.212], [6.348, 3.339, 15.706], [1.734, 4.583, 21.739], [2.847, 9.834, 21.452], [4.606, 2.96, 19.182], [5.57, 6.333, 21.255], [6.578, 5.409, 16.584], [2.186, 8.025, 19.642], [9.606, 1.514, 19.349], [8.428, 1.085, 23.267], [4.321, 9.833, 22.841], [6.984, 1.083, 21.741], [9.561, 8.038, 19.747], [7.774, 0.365, 16.209], [9.585, 9.931, 19.396], [7.962, 2.496, 16.93], [2.844, 2.834, 21.454], [2.848, 6.332, 21.452], [6.426, 6.138, 18.568], [5.617, 1.085, 23.214], [1.734, 1.082, 21.737], [4.447, 8.333, 16.128], [4.896, 7.376, 17.824], [8.096, 9.834, 21.459], [1.736, 8.083, 21.738], [5.72, 9.911, 16.936], [8.427, 8.08, 23.266], [0.368, 8.084, 23.211], [6.983, 4.583, 21.738], [9.762, 0.491, 15.873], [8.111, 2.756, 18.912], [0.868, 2.82, 18.982], [10.454, 2.728, 14.499], [0.845, 8.481, 16.4], [2.846, 7.068, 15.881], [1.915, 10.052, 13.353], [9.61, 4.613, 16.221], [-0.061, 3.968, 12.639], [6.041, 9.796, 13.573], [5.39, 2.648, 17.419], [3.231, 5.894, 13.916], [8.693, 6.739, 14.428], [2.872, 6.198, 18.383], [3.904, 1.036, 16.452], [5.368, 7.469, 14.505], [2.922, 9.412, 17.136], [6.216, 1.383, 15.043], [4.1, 9.869, 14.709], [0.367, 8.327, 14.166], [5.064, 4.57, 14.662], [6.494, 5.651, 12.536]]}, "notes_on_the_results": {"known_limit": "Where our DFT code holds a lanthanide's 4f shell in the core, it uses pslibrary's PAW files with an added f projector. That projector was set by agreement with VASP, so a repeat in VASP isn't wholly independent. "}, "run_times": ["melt and quench of 2 cells with the learned potential PET-MAD, 64 runs (163 atoms): 2,033 to 6,012 s each on 4 vCPUs (AMD EPYC, Intel Xeon).", "r²SCAN relaxation in our DFT code, 127 runs (163 atoms): 137 to 803 s each on 16 vCPUs (AMD EPYC, Intel Xeon).", "HSE06 single point in our DFT code, 4 runs (163 atoms): 498 to 912 s each on 16 vCPUs (AMD EPYC, Intel Xeon)."]}